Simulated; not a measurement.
{"material": "amorphous Y₂O₃", "defect": "interstitial Na", "method": "These results are calculated by density functional theory, in the hybrid HSE06 unless a key names another functional. The film is modelled by 6 periodic cells, with no surface, which were chosen from 12 for a low energy and a wide gap. First the learned potential PET-MAD-S 1.6 quenched them from the melt at about 600 K/ps, with springs to keep hot anions from pairing. r²SCAN then aged each by keeping whichever of over 100 local disturbances lowered it, and r²SCAN+rVV10 relaxed it to zero stress. Plain r²SCAN then relaxed its atoms once more. Each site is a random hollow of a cell. The film only relaxes about the defect, and isn't melted or annealed with it, so an impurity that was there during growth may be bonded otherwise. The search can move the defect by a bond or more, and to another place at each charge. Our plane-wave PAW DFT code relaxed each charge at fixed volume and spin, first in r²SCAN (500 eV) from distorted starts and from the neighbouring charges' structures, and then in HSE06 (450 eV) from the best of those, at the k-point (¼, ¼, ¼), with Γ too for the band edges. Spin–orbit coupling and zero-point motion are left out. Charged cells have Kumagai and Oba's correction, and vertical levels that of Gake et al., both in our own code, with the film's dielectric constants from perturbation theory in r²SCAN, at Γ in one to three of its cells.", "known_error": "In our tests, mostly on vacancies, H and main-group guests in oxides and nitrides, a site's thermodynamic level in HSE06 moved by 0.05 eV in VASP at the same structures (root mean square), by 0.2 in a cell four times as large, and by 0.2 with 60% more starts, which moved a mean of six sites by 0.1. Most hardly moved, and a few by 1 eV or more. Those starts moved HSE06's vertical levels by 0.4 eV, and formation energies in both HSE06 and r²SCAN by 0.2, apart from two sites in Si₃N₄. Where we compared them, HSE06's gaps of such cells lay from about 1.5 eV under measured ones (SiO₂ and AlN) to about 1 over (Nb₂O₅), so whether a level near an edge is in a real film's gap isn't settled.", "check_against_measurements": "In HSE06, eleven vertical levels in amorphous oxides were 0.9 eV from measured absorption, photoemission and detrapping energies (root mean square), which misses our bar of 0.6, though an absorption also has the attraction that these leave out. The error in a change was 1.2 eV, against 2.1 for predicting none. HSE06's thermodynamic levels in two silicate glasses failed against redox potentials in melts: under 80% of pairs were in order, and changes were worse than predicting none. A melt compensates each charge and these cells don't, and the errors follow the defect's charge, by about 1 eV for each unit.", "definitions": "A level is the Fermi level at which two relaxed charges are equal in energy, whatever barrier lies between them. A vertical level keeps the atoms of its first charge, and has no attraction between electron and hole. Each method's edges are its own highest filled and lowest empty levels of the same cell with nothing added. They can be tail states, and they and the film's own traps can lie on the miscoordinated atoms that a fast quench leaves. U is the level at which a charge gains an electron less that at which it loses one. It is given only at sites where every carrier is on or beside the defect, and the spin on the Na changes in both steps with no bond between anions made or broken, so its mean needn't be the difference of the mean levels. A carrier counts as spread if under about half of it lies in a sphere of 15 atoms' volume. So small a cell can't hold a shallow, hydrogen-like state. A state with no unpaired electron is spin-restricted. Each method has its own state of each charge, which is the lowest that it found, except that one with a spread carrier has to be 0.7 eV lower to count, and one with a carrier trapped elsewhere 0.5 eV. Charges that weren't tried can be lower, as the film itself can trap further carriers. A bond is any contact within 0.45 Å of the covalent radii's sum that no third atom bridges at over 80°. Formation energies have the Fermi level at the method's own valence edge, and exchange atoms with bcc Na. They leave out what the glass itself gained, where undoing the defect shows a gain. If the Na held all the change, its formal valence would be the charge. An atom's spin or share is that in its Voronoi cell.", "charges_tried": ["+1", "0"], "site": "5 of 6", "place_angstrom": [7.45, 4.47, 7.11], "the_host_cells_atoms_by_number_of_bonds_in_r2scan": {"O": {"3": 5, "4": 52, "5": 5, "6": 1}, "Y": {"5": 7, "6": 26, "7": 9}}, "structure_before_relaxing_made_from_the_r2scan_host": {"lattice_angstrom": [[11.606, -0.071, -0.115], [-0.07, 11.748, 0.019], [-0.113, 0.019, 11.492]], "positions_angstrom": {"O1": [10.02, 11.46, 0.29], "O2": [5.83, 6.68, 4.53], "O3": [5.12, 6.99, 0.14], "O4": [5.86, 2.16, 5.34], "O5": [7.75, 8.79, 0.05], "O6": [5.95, 8.96, 6.65], "O7": [10.16, 11.5, 8.87], "O8": [7.33, 9.49, 8.81], "O9": [3.07, 3.75, 8.38], "O10": [5.1, 6.6, 9.06], "O11": [9.35, 2.87, 2.49], "O12": [8.07, 8.99, 4.51], "O13": [7.64, 5.45, 11.16], "O14": [9.3, 3.18, 8.11], "O15": [1.24, 4.76, 2.59], "O16": [7.51, 0.63, 9.1], "O17": [7.93, 6.79, 2.24], "O18": [1.16, 11.25, 11.47], "O19": [6.03, 9.17, 2.44], "O20": [0.23, 3.73, 6.17], "O21": [3.71, 4.1, 11.32], "O22": [0.75, 6.33, 7.71], "O23": [4.55, 1.02, 8.85], "O24": [3.56, 6.6, 2.32], "O25": [1.36, 7.39, 4.32], "O26": [1.28, 2.33, 0.4], "O27": [5.48, 4.69, 6.63], "O28": [10.47, 6.17, 4.54], "O29": [8.05, 6.95, 6.63], "O30": [3.5, 7.1, 6.79], "O31": [1.9, 6.81, 10.3], "O32": [2.93, 2.12, 5.91], "O33": [4.46, 9.83, 8.83], "O34": [0.55, 2.98, 9.22], "O35": [1.55, 0.53, 8.9], "O36": [5.76, 4.65, 2.21], "O37": [11.71, 2.28, 3.41], "O38": [7.71, 11.38, 6.36], "O39": [3.32, 11.13, 2.91], "O40": [9.93, 2.49, 11.21], "O41": [8.01, 4.54, 4.17], "O42": [1.34, 8.44, 1.75], "O43": [7.36, 2.76, 0.34], "O44": [10.38, 8.77, 10.64], "O45": [3.64, 4.59, 4.29], "O46": [10.52, 8.72, 7.36], "O47": [6.99, 11.58, 0.38], "O48": [9.33, 1.84, 5.33], "O49": [1.23, 9.65, 5.9], "O50": [4.47, 11.13, 6.07], "O51": [4.02, 9.57, 11.51], "O52": [10.23, 5.37, 1.35], "O53": [5.89, 11.7, 3.49], "O54": [3.1, 2.28, 2.96], "O55": [11.45, 0.51, 6.31], "O56": [3.75, 8.88, 4.64], "O57": [10.14, 8.36, 1.98], "O58": [1.7, 9.36, 8.74], "O59": [6.21, 3.4, 9.33], "O60": [-1.37, 5.92, 9.82], "O61": [0.49, 11.15, 2.89], "O62": [3.98, 0.79, 0.1], "O63": [8.89, 11.62, 3.09], "Y64": [11.05, 4.48, 8.16], "Y65": [1.29, 2.04, 7.31], "Y66": [5.9, 6.76, 6.98], "Y67": [10.87, 0.44, 4.15], "Y68": [3.0, 7.7, 0.5], "Y69": [3.5, 4.34, 1.99], "Y70": [5.75, 9.66, 4.62], "Y71": [9.14, 1.1, 7.5], "Y72": [5.92, 11.11, 7.82], "Y73": [2.93, 10.94, 10.0], "Y74": [8.73, 1.19, 1.16], "Y75": [2.66, 2.59, 10.25], "Y76": [5.09, 10.95, 1.5], "Y77": [8.31, 9.07, 6.86], "Y78": [11.31, 3.44, 1.38], "Y79": [1.81, 3.44, 4.46], "Y80": [5.71, 8.55, 10.22], "Y81": [5.97, 1.46, 10.52], "Y82": [1.9, 9.57, 3.72], "Y83": [8.55, 10.51, 10.28], "Y84": [10.03, 3.69, 4.56], "Y85": [9.22, 7.06, 0.11], "Y86": [4.16, 0.9, 4.5], "Y87": [3.44, 6.72, 4.57], "Y88": [11.41, 0.99, 10.36], "Y89": [11.44, 9.84, 0.88], "Y90": [5.53, 5.09, 10.64], "Y91": [0.03, 6.72, 2.7], "Y92": [8.31, 6.74, 4.47], "Y93": [8.25, 9.46, 2.32], "Y94": [2.88, 5.96, 8.52], "Y95": [5.84, 4.29, 4.56], "Y96": [0.21, 10.6, 7.73], "Y97": [4.86, 2.85, 7.46], "Y98": [8.44, 3.7, 10.05], "Y99": [0.1, 7.53, 6.05], "Y100": [5.78, 7.0, 2.2], "Y101": [7.98, 4.49, 1.81], "Y102": [2.11, 0.73, 1.7], "Y103": [7.55, 0.89, 4.58], "Y104": [3.33, 9.3, 6.91], "Y105": [0.04, 7.68, 9.42], "Na106": [7.45, 4.47, 7.11]}}, "gap_in_hse06_ev": 5.01, "gap_in_r2scan_ev": 3.98, "levels": [{"charges": "+1/0", "above_valence_edge_in_hse06_ev": 4.51, "below_conduction_edge_in_hse06_ev": 0.5, "above_valence_edge_in_r2scan_ev": 3.7}], "vertical_levels": [{"from_charge": "0", "to_charge": "+1", "above_valence_edge_in_hse06_ev": 3.27, "below_conduction_edge_in_hse06_ev": 1.74}], "states_in_hse06": [{"charge": "+1", "unpaired_electrons": 0, "lowest_of_the_charges_tried_at_fermi_levels": "below 4.51 eV", "formation_energy_in_r2scan_ev": -3.61, "correction_included_in_hse06_ev": 0.19, "bonds_of_the_added_Na": "O at 2.21, O at 2.24, O at 2.37, O at 2.67 Å", "unpaired_electrons_tried_in_either_method": [0], "starts": {"HSE06": 1, "r²SCAN": 8}, "largest_force_ev_per_angstrom": 0.01, "relaxed_positions_of_atoms_that_moved_over_0.15_angstrom": {"O9": [3.32, 4.02, 8.58], "O21": [4.02, 3.84, 11.4], "O23": [4.5, 1.28, 8.91], "O27": [5.72, 4.71, 6.64], "O34": [0.71, 2.85, 9.12], "O35": [1.54, 0.36, 8.83], "O59": [6.48, 3.48, 9.23], "O60": [-1.39, 5.73, 9.75], "Y64": [11.22, 4.36, 8.13], "Y65": [1.27, 1.84, 7.23], "Y66": [5.77, 6.85, 6.88], "Y90": [5.56, 5.09, 10.48], "Y94": [2.87, 6.13, 8.55], "Y98": [8.66, 3.83, 10.14], "Na106": [7.85, 4.59, 7.21]}}, {"charge": "0", "unpaired_electrons": 1, "carriers": "on or beside the defect", "lowest_of_the_charges_tried_at_fermi_levels": "above 4.51 eV", "formation_energy_in_r2scan_ev": 0.09, "bonds_of_the_added_Na": "O at 2.25, O at 2.36, O at 2.38, Y at 3.41 Å", "atoms_with_most_spin": [{"atom": "Y84", "spin": 0.24, "from_the_added_atom_angstrom": 3.4, "bonds": "O at 2.18, O at 2.21, O at 2.31, O at 2.37, O at 2.45, Na at 3.41 Å"}, {"atom": "Y64", "spin": 0.22, "from_the_added_atom_angstrom": 3.3, "bonds": "O at 2.19, O at 2.20, O at 2.22, O at 2.25, O at 2.42 Å"}, {"atom": "Na106", "spin": 0.18}], "unpaired_electrons_tried_in_either_method": [1], "starts": {"HSE06": 2, "r²SCAN": 14}, "largest_force_ev_per_angstrom": 0.021, "relaxed_positions_of_atoms_that_moved_over_0.15_angstrom": {"O9": [3.49, 4.05, 8.66], "O10": [5.11, 6.72, 8.97], "O11": [9.52, 2.89, 2.55], "O14": [9.41, 3.04, 8.26], "O20": [0.34, 3.52, 6.03], "O21": [4.1, 3.78, 11.41], "O23": [4.61, 1.24, 8.82], "O26": [1.41, 2.37, 0.34], "O27": [5.86, 4.71, 6.64], "O34": [0.8, 2.85, 9.04], "O35": [1.57, 0.32, 8.83], "O37": [12.08, 1.99, 3.13], "O40": [10.09, 2.44, 11.26], "O43": [7.53, 2.78, 0.37], "O54": [3.27, 2.29, 2.94], "O55": [11.43, 0.34, 6.25], "O58": [1.64, 9.18, 8.8], "O59": [6.53, 3.45, 9.25], "O60": [-1.4, 5.68, 9.7], "O62": [4.07, 0.69, -0.02], "Y64": [11.17, 4.34, 8.03], "Y65": [1.31, 1.79, 7.2], "Y66": [5.77, 6.86, 6.87], "Y69": [3.67, 4.27, 1.95], "Y75": [2.85, 2.53, 10.21], "Y84": [10.05, 3.81, 4.67], "Y90": [5.56, 5.07, 10.43], "Y94": [2.88, 6.11, 8.55], "Y96": [0.17, 10.45, 7.76], "Y98": [8.69, 3.81, 10.19], "Y102": [1.97, 0.8, 1.84], "Y105": [-0.04, 7.5, 9.44], "Na106": [8.02, 4.69, 7.26]}}]}